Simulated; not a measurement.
{"formula": "Pb3Bi2S6", "space_group": "Cmcm", "property": "relaxed structure and ground state", "method": {"name": "PBEsol", "program": "dft", "in_general": "The crystal is relaxed with density functional theory in a plane-wave PAW code, using PBEsol, a GGA functional, with spin. DFT starts from a learned potential's guess (PET-MAD or PET-OMat) where that lies near the starting structure, and from the starting structure too where the guess goes far. A few collinear magnetic orders are tried wherever a moment survives, and the relaxation keeps the starting symmetry unless such an order lowers it. All this is at 0 K, for perfectly ordered crystals, without zero-point energy, spin–orbit coupling, a Hubbard U or long-range dispersion forces.", "caveats": ["Spin–orbit coupling, which is left out, may narrow or close this gap. In our tests on 266 insulators with bismuth, pooled over methods from PBE and r²SCAN to hybrids and G₀W₀, it took 0.45 eV off the gap in the median, and up to 1.7.", "The real crystal has Pb and Bi mixed almost equally on two sites. This is an ordered model of it, with Bi on the one that it seems to prefer."]}, "structure": {"cell": {"a": 4.06, "b": 13.353, "c": 20.535}, "sites": [["Pb", "4c", 0, 0.1756, 0.25], ["Bi", "8f", 0, 0.0851, 0.6339], ["Pb", "8f", 0, 0.3576, 0.5457], ["S", "4a", 0, 0, 0], ["S", "4c", 0, 0.8236, 0.25], ["S", "8f", 0, 0.2755, 0.1016], ["S", "8f", 0, 0.4501, 0.6656]], "relaxed_in": "PBEsol", "starting_structure": "a guess, made by exchanging Pb and Bi on two sites of an entry of the Crystallography Open Database", "before_relaxation": {"space_group": "Cmcm", "cell": {"a": 4.09, "b": 13.58, "c": 20.51}, "sites": [["Pb", "4c", 0, 0.1632, 0.25], ["Bi", "8f", 0, 0.082, 0.6428], ["Pb", "8f", 0, 0.3622, 0.5441], ["S", "4a", 0, 0, 0], ["S", "4c", 0, 0.81, 0.25], ["S", "8f", 0, 0.275, 0.087], ["S", "8f", 0, 0.457, 0.673]]}}, "values": {"volume_Å3_per_atom": 25.3, "density_g_per_cm3": 7.35, "formation_energy_eV_per_atom": -0.467, "band_gap_eV": 0.59, "least_direct_gap_eV": 0.59, "magnetic_order": "none"}, "notes_on_the_results": {"notes": ["Relaxed Pb₃Bi₂S₆: space group Cmcm, 22 atoms in the primitive cell, 25.30 Å³ per atom, 7.35 g/cm³", "Neighbours: Pb1 has 8 S (2 at 2.83, 4 at 3.15 and 2 at 3.33 Å). Bi has 6 S at 2.68 to 2.97 Å [BiS₆ octahedron, uneven bonds, angles 85 to 95°]. Pb2 has 6 S at 2.75 to 3.22 Å [PbS₆ octahedron, uneven bonds, angles 85 to 99°]. S1 has 4 Pb at 2.94 Å and 2 Bi at 2.97 Å. S2 has 2 Bi at 2.68 Å and 2 Pb at 2.83 Å. S3 has 2 Bi at 2.83 Å and 4 Pb (2 at 2.93, 1 at 3.22 and 1 at 3.33 Å). S4 has 3 Pb (1 at 2.75 and 2 at 3.15 Å) and 2 Bi at 2.79 Å. The shortest Pb–Pb distance is 3.99 Å.", "DFT ends in this structure both from the starting structure and from a learned potential's guess.", "Formation energy: −0.467 eV per atom, from fcc Pb (space group Fm-3m), rhombohedral Bi (space group R-3m) and orthorhombic S₈ (space group Fddd).", "Magnetism: no moments survive from a start with parallel spins.", "Band gap (PBEsol): 0.59 eV, direct, at the zone-boundary point k = (0, 1, 0). Spin–orbit coupling, which is left out, may narrow or close this gap. In our tests on 266 insulators with bismuth, pooled over methods from PBE and r²SCAN to hybrids and G₀W₀, it took 0.45 eV off the gap in the median, and up to 1.7. Here k is in the reciprocal axes of the conventional cell."]}, "run_times": {"this_calculation": ["The learned potential PET-MAD, first guess at the structure, which DFT may not use (22 atoms): 9 s on 4 vCPUs (Intel Xeon).", "PBEsol single point, 3 runs (22 atoms): from 18 s (96 k-points) to 21 s (24 k-points, spin-polarised) on 4 vCPUs (AMD EPYC), summing to 60 s.", "PBEsol relaxation (22 atoms, 40 k-points, 7 steps): 10 s on 16 vCPUs (AMD EPYC).", "PBEsol relaxation (22 atoms, 24 k-points, 8 steps): 27 s on 4 vCPUs (AMD EPYC).", "PBEsol single point with band energies (22 atoms, 48 k-points, bands at 62 k-points): 11 s on 16 vCPUs (AMD EPYC).", "PBEsol single point with band energies (22 atoms, 48 k-points, bands at 13 k-points): 20 s on 4 vCPUs (AMD EPYC).", "Together these used 13 vCPU-minutes."]}}